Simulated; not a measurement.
{"formula": "BaCu2Zn2", "space_group": "C2/c", "property": "relaxed structure and formation energy", "method": {"name": "r²SCAN", "program": "dft", "known_error": "On alloys and other crystals with few anions or none in our tests, it missed measured formation enthalpies by 0.05 eV per atom and volumes by 1.5% on average. Its competing phases and elements may have used any of our builds. Put on one zero, their energies agreed within 0.13 meV per atom in nine of ten, but about one magnetic run in fifty ended in another state."}, "notes": ["The hull is built from a list of measured and predicted phases of these elements, in the same method. Most of those were relaxed by a learned potential and then loosely by DFT, which in a few left the potential's cell as it was.", "In our tests the cohesive energies of 22 transition metals missed by 0.4 eV per atom on average, and a compound carries its elements' errors in proportion.", "The states at the Fermi level are averaged over about 0.1 eV.", "The formation energy is relative to bcc Ba, fcc Cu and hcp Zn.", "Our list of phases has no other structure of this formula, so none was compared."], "structure": {"cell": {"a": 11.642, "b": 6.438, "c": 7.621, "beta": 131.97}, "sites": [["Ba", "4e", 0, 0.129, 0.25], ["Cu", "8f", 0.0872, 0.4039, 0.9869], ["Zn", "8f", 0.1955, 0.3378, 0.8016]], "relaxed_in": "r²SCAN", "before_relaxation": {"source": "a calculated one from the Alexandria database", "space_group": "C2/c", "cell": {"a": 11.57, "b": 6.126, "c": 7.924, "beta": 129.06}, "sites": [["Ba", "4e", 0, 0.1196, 0.25], ["Cu", "8f", 0.0814, 0.3968, 0.972], ["Zn", "8f", 0.1992, 0.344, 0.7896]]}}, "values": {"formation_energy_eV_per_atom": -0.115, "energy_above_hull_meV_per_atom": 50, "cohesive_energy_eV_per_atom": 2.67, "band_gap_eV": 0.0, "states_at_fermi_level_per_eV_per_atom": 0.49, "unenhanced_sommerfeld_coefficient_mJ_per_K2_per_mol_of_atoms": 1.15, "density_g_per_cm3": 6.18, "volume_Å3_per_atom": 21.23, "magnetic_order": "none", "dimensions_of_bonding": 3, "is_polar": false, "nearest_neighbours_Å": {"Cu–Zn": 2.44, "Ba–Cu": 3.3}, "neighbours": {"Ba": "8 Cu (4 at 3.30, 2 at 3.69 and 2 at 4.04 Å), 10 Zn at 3.40 to 3.99 Å and 2 Ba at 4.16 Å", "Cu": "4 Zn (1 at 2.44, 1 at 2.46 and 2 at 2.48 Å), 2 Cu at 2.50 and 2.71 Å and 3 Ba (2 at 3.30 and 1 at 3.69 Å)", "Zn": "4 Cu (1 at 2.44, 1 at 2.46 and 2 at 2.48 Å), 1 Zn at 2.63 Å and 4 Ba at 3.40 to 3.83 Å [2 more Zn at 3.73 Å]"}, "lowest_mixture_of_other_formulas": [{"formula": "BaCu2Zn3", "space_group": "Cmcm", "share_of_atoms": 0.6, "formation_energy_eV_per_atom": -0.19, "structure_is_from": "Alexandria"}, {"formula": "BaCu2Zn", "space_group": "R-3m", "share_of_atoms": 0.4, "formation_energy_eV_per_atom": -0.129, "structure_is_from": "Alexandria"}], "energy_above_that_mixture_meV_per_atom": 50}, "notes_on_the_results": {"notes": ["DFT reaches this structure both by itself and after a learned potential has taken the relaxation's first steps. No distortion of lower symmetry was looked for, except any that an order of spins or orbitals brings, so the crystal may be unstable against one.", "The relaxed crystal is itself among the listed phases, one from Alexandria.", "No lower state came from starting with parallel spins."]}, "run_times": {"relaxation_and_ground_state": ["The learned potential PET-MAD, first guess at the structure, which DFT may not use (10 atoms): 14 s on 4 vCPUs (AMD EPYC).", "r²SCAN single point, 3 runs (10 atoms): from 13 s to 17 s (both of those: 45 k-points, spin-polarised) on 4 vCPUs (AMD EPYC), summing to 43 s.", "r²SCAN single point, 3 runs (10 atoms): from 10 s (144 k-points, spin-polarised, light settings) to 14 s (448 k-points) on 16 vCPUs (AMD EPYC), summing to 35 s.", "r²SCAN relaxation, 3 runs (10 atoms): from 6 s (72 k-points, 4 steps) to 18 s (180 k-points, 8 steps) on 16 vCPUs (AMD EPYC), summing to 41 s.", "r²SCAN single point with band energies (10 atoms, 6×6×6 k-mesh, bands at 282 k-points): 20 s on 16 vCPUs (AMD EPYC).", "Together these used 29 vCPU-minutes."]}}